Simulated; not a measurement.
{"formula": "C11H18N2O3S2", "space_group": "P-1", "property": "band gap", "method": {"name": "HSE06, without phonons or spin–orbit coupling, but for the values that name the coupling", "program": "dft", "known_error": "In our tests on crystals of molecules or rare-gas atoms, HSE06's gap was 2 to 4.6 eV narrower than our G₀W₀'s and 3.8 narrower than one measured band gap, though 0.3 above one edge of absorption."}, "notes": ["Coordinates of k are in the reciprocal axes of the conventional cell."], "structure": {"cell": {"a": 7.904, "b": 8.159, "c": 11.186, "alpha": 88.56, "beta": 71.46, "gamma": 73.28}, "sites": [["C", "2i", 0.0485, 0.395, 0.3224], ["C", "2i", 0.0672, 0.3271, 0.1926], ["C", "2i", 0.1018, 0.579, 0.8479], ["C", "2i", 0.1539, 0.8968, 0.5974], ["C", "2i", 0.2253, 0.1574, 0.5748], ["C", "2i", 0.237, 0.7023, 0.5738], ["C", "2i", 0.2662, 0.6516, 0.7958], ["C", "2i", 0.3331, 0.1918, 0.9601], ["C", "2i", 0.3622, 0.623, 0.6535], ["C", "2i", 0.3644, 0.7445, 0.1283], ["C", "2i", 0.4548, 0.9412, 0.2438], ["H", "2i", 0.08, 0.19, 0.1921], ["H", "2i", 0.058, 0.5964, 0.9505], ["H", "2i", 0.1095, 0.5625, 0.4937], ["H", "2i", 0.1421, 0.4409, 0.8226], ["H", "2i", 0.1418, 0.1992, 0.5127], ["H", "2i", 0.1421, 0.2059, 0.672], ["H", "2i", 0.2194, 0.789, 0.8248], ["H", "2i", 0.2254, 0.8352, 0.1667], ["H", "2i", 0.3259, 0.6826, 0.4747], ["H", "2i", 0.3515, 0.1968, 0.5434], ["H", "2i", 0.3835, 0.7039, 0.0318], ["H", "2i", 0.3268, 0.9274, 0.311], ["H", "2i", 0.3706, 0.593, 0.8413], ["H", "2i", 0.4151, 0.4852, 0.6258], ["H", "2i", 0.3732, 0.6334, 0.1853], ["H", "2i", 0.4337, 0.0751, 0.2208], ["H", "2i", 0.4317, 0.0931, 0.7164], ["H", "2i", 0.4825, 0.673, 0.6273], ["O", "2i", 0.0105, 0.0262, 0.3653], ["O", "2i", 0.1594, 0.4668, 0.3383], ["O", "2i", 0.2897, 0.972, 0.5665], ["N", "2i", 0.0974, 0.6175, 0.579], ["N", "2i", 0.4979, 0.1702, 0.8691], ["S", "2i", 0.1829, 0.0867, 0.9534], ["S", "2i", 0.2888, 0.3442, 0.0856]], "relaxed_in": "r²SCAN+rVV10", "starting_structure": "a measured one from the Crystallography Open Database"}, "values": {"band_gap_eV": 4.12, "gap_type": "direct", "valence_top_at": "zone-boundary point k = (0, 0.5, −0.5)", "conduction_bottom_at": "zone-boundary point k = (0, 0.5, −0.5)", "least_direct_gap_eV": 4.12, "band_gap_with_spin_orbit_eV": 4.12}, "ground_state": {"method": "r²SCAN+rVV10", "program": "dft", "energy_above_hull_meV_per_atom": 167, "band_gap_eV": 3.26, "magnetic_order": "none"}, "notes_on_the_results": {"notes": ["The valence bands are as high at the zone-boundary point k = (0, 0.5, 0), to within 0.01 eV.", "Spin–orbit coupling doesn't change the gap in r²SCAN on this structure, and so is taken not to change HSE06's.", "The remaining notes are on the crystal's structure and ground state.", "Its volume ends 5% smaller than in the measured structure from which it began. The calculation leaves out thermal and zero-point expansion."]}, "run_times": {"this_property": ["HSE06 single point with band energies (72 atoms, 12 k-points, bands at 6 k-points): 48 s on 32 vCPUs (Intel Xeon).", "r²SCAN single point, 2 runs (72 atoms): 9 s (18 k-points) and 41 s (75 k-points) on 16 vCPUs (Intel Xeon).", "r²SCAN single point with band energies, 2 runs (72 atoms, 18 k-points): 41 s (bands at 59 k-points) and 44 s (bands at 96 k-points) on 16 vCPUs (Intel Xeon).", "r²SCAN+SOC single point with band energies (72 atoms, 18 k-points, with a search for the band edges over many further k-points): 40 s on 16 vCPUs (Intel Xeon).", "Together these used 72 vCPU-minutes.", "Of these, the runs added for a study of the band edges with spin–orbit coupling (methods run: r²SCAN, r²SCAN+SOC) used 47 vCPU-minutes.", "A calculation may also rest on runs that weren't added for it."]}}